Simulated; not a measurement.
{"formula": "Cr(SO4)F", "space_group": "C2/c", "property": "surface energy and band edges", "of": {"face": "(0 0 1)", "termination": "half a plane of Cr, with O at 0.49 Å beneath it as cut"}, "method": {"name": "r²SCAN+U (U = 1 eV on Cr) on a slab, with HSE06 for the band edges that are marked so", "program": "dft", "known_error": "Magnets with a gap are untested, and on ten faces of other crystals ionisation energies were on average 0.8 eV too low in r²SCAN and 0.4 eV off in HSE06, and up to 1.7 and 1.1 too low. No slab in those tests had a U."}, "notes": ["The slab was started in the crystal's magnetic order, and no other was tried at the face.", "The band edges are the crystal's own, and leave out the face's states in the gap.", "The moments are sizes, for each element's outermost atoms, however deep those lie. Each is within a sphere whose radius is about 0.4 of its atom's shortest bond, so a change in that bond at the face changes the value by that alone.", "The cut leaves half of one plane on each side, and a face that ends in a whole plane can have very different values.", "The cut breaks 7.8 Cr–O (1.97 Å) and 3.9 Cr–F (1.92 Å) bonds per nm², for the two new faces together.", "With a U, the d or f electrons at a face may have several states, and no other was sought.", "The slab is bare and stoichiometric. A learned potential (PET-OMat) chose its cut and starting positions, from which r²SCAN+U relaxed it, with its middle held. A reconstruction may have been missed.", "The remaining notes are on the crystal's structure and ground state.", "In our tests on oxides, the gap in r²SCAN with a U missed measured ones by 0.5 eV on average, and was about as often too wide as too narrow.", "r²SCAN+U can choose the wrong magnetic order, or give one to a crystal that really has none."], "caution": "Some of these results are doubtful; see the notes after them.", "structure": {"cell": {"a": 7.241, "b": 7.049, "c": 7.232, "beta": 119.74}, "sites": [["Cr", "4c", 0.25, 0.25, 0], ["S", "4e", 0, 0.1339, 0.25], ["O", "8f", 0.0982, 0.2609, 0.1619], ["O", "8f", 0.1642, 0.0163, 0.4221], ["F", "4e", 0, 0.6636, 0.25]], "relaxed_in": "r²SCAN+U (U = 1 eV on Cr)", "starting_structure": "a calculated one, made by putting other elements into a structure from the Materials Project or the Crystallography Open Database and relaxing it with the learned potential PET-OMat", "slab": {"atoms": 84, "thickness_A": 18.8, "surface_cell": {"a": 7.24, "b": 7.05, "gamma": 90.0}}}, "values": {"surface_energy_J_per_m2": 1.06, "ionisation_energy_eV": 9.21, "electron_affinity_eV": 6.1, "ionisation_energy_hse06_eV": 10.34, "electron_affinity_hse06_eV": 5.63, "gap_at_face_eV": 2.75, "filled_surface_states_above_valence_top_eV": 0.36, "tensile_surface_stress_averaged_over_directions_N_per_m": 0.1, "outer_atoms_move_out_from_slab_middle_A": {"Cr": -1.67}, "moment_within_spheres_of_topmost_atoms_μB": {"Cr": 2.37}, "their_moment_within_spheres_in_the_crystal_μB": {"Cr": 2.39}}, "ground_state": {"method": "r²SCAN+U", "program": "dft", "energy_above_hull_meV_per_atom": 0, "magnetic_order": "antiferromagnetic"}, "notes_on_the_results": {"notes": ["Relaxing forms new Cr–F bonds of 2.00 Å in place of severed ones.", "It moves Cr atoms by up to 2.1 Å, so the values are of a face that has rearranged, and may no longer end as it was cut.", "The remaining notes are on the crystal's structure and ground state.", "In rougher runs, whose k-points may differ, another magnetic order lies only 2.3 meV per Cr above the one that is given, and has a gap in r²SCAN+U that is about 0.4 eV narrower."]}, "run_times": {"this_property": ["The learned potential PET-OMat, first guess at the structure, which DFT may not use (14 atoms): 9 s on 4 vCPUs (AMD EPYC).", "The learned potential PET-OMat, screening and relaxations of candidate slabs, 4 runs: from 2.4 min (at most 96 atoms, 1 face) to 12 min (at most 96 atoms, 12 faces) on 16 vCPUs (AMD EPYC), summing to 22 min.", "r²SCAN+U relaxation in a fixed cell, 6 runs (spin-polarised, cell with vacuum): from 33 s (42 atoms, 12 k-points, 7 steps) to 2.4 min (70 atoms, 12 k-points, 6 steps) on 16 vCPUs, summing to 7.9 min.", "r²SCAN+U single point, 12 runs (spin-polarised): from 7 s (14 atoms, 72 k-points) to 1.9 min (70 atoms, 12 k-points, cell with vacuum) on 16 vCPUs, summing to 8.5 min.", "r²SCAN+U single point with band energies, 3 runs (spin-polarised, cell with vacuum): from 95 s (84 atoms, 9 k-points, bands at 20 k-points) to 3.2 min (70 atoms, 12 k-points, bands at 29 k-points) on 16 vCPUs (Intel Xeon), summing to 6.9 min.", "r²SCAN+U single point with band energies (14 atoms, 45 k-points, bands at 1 k-point, spin-polarised): 14 s on 4 vCPUs (Intel Xeon).", "HSE06 single point with band energies (14 atoms, 45 k-points, bands at 5 k-points, spin-polarised): 21 s on 16 vCPUs (AMD EPYC).", "HSE06 single point, 3 runs (spin-polarised, cell with vacuum): from 93 s (56 atoms, 4 k-points) to 4.0 min (42 atoms, 6 k-points) on 16 vCPUs, summing to 8.2 min.", "Together these used 14 vCPU-hours.", "These runs were for 3 cuts of its faces together."]}}